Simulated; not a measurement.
{"formula": "YMgGaGe2", "space_group": "P3m1", "property": "electric field gradients and quadrupole couplings", "method": {"name": "r²SCAN", "program": "dft", "known_error": "In our tests on 74 crystals, 83 quadrupole couplings of various elements lay typically 10% from the measured ones, and within 25% four times in five, though small ones can be far off."}, "notes": ["The gradients are for atoms at rest. Vzz is the tensor's principal value of largest size. A coupling is the size of eQVzz/h, for the isotope's tabulated quadrupole moment Q (Stone, IAEA, INDC(NDS)-0833, 2021). A site's number counts its element's sites in the structure's order."], "caution": "Some of these results are doubtful; see the notes after them.", "values": {"sites": {"Y": {"Vzz_1e21_V_per_m2": 0.51, "asymmetry": 0.0}, "Mg": {"Vzz_1e21_V_per_m2": 0.25, "asymmetry": 0.0, "isotope": "25Mg", "quadrupole_coupling_size_MHz": 1.22, "highest_NQR_line_MHz": 0.365}, "Ga": {"Vzz_1e21_V_per_m2": -1.05, "asymmetry": 0.0, "Vzz_axis": "along c (towards a neighbouring Ge)", "isotope": "69Ga", "quadrupole_coupling_size_MHz": 4.32, "highest_NQR_line_MHz": 2.16}, "Ge1": {"Vzz_1e21_V_per_m2": -6.86, "asymmetry": 0.0, "isotope": "73Ge", "quadrupole_coupling_size_MHz": 32.5, "highest_NQR_line_MHz": 5.42}, "Ge2": {"Vzz_1e21_V_per_m2": 12.4, "asymmetry": 0.0, "isotope": "73Ge", "quadrupole_coupling_size_MHz": 58.6, "highest_NQR_line_MHz": 9.77}}}, "structure": {"cell": {"a": 4.259, "c": 6.911}, "sites": [["Y", "1a", 0, 0, 0], ["Mg", "1b", "1/3", "2/3", 0.359], ["Ga", "1c", "2/3", "1/3", 0.6199], ["Ge", "1b", "1/3", "2/3", 0.7521], ["Ge", "1c", "2/3", "1/3", 0.2367]], "relaxed_in": "r²SCAN", "starting_structure": "a guess, made by putting other elements into another crystal's structure, and relaxing or resizing it with learned potentials"}, "ground_state": {"method": "r²SCAN", "program": "dft", "energy_above_hull_meV_per_atom": 3, "magnetic_order": "none"}, "notes_on_the_results": {"notes": ["By Löwdin's projections, Ga's p orbital along the axis of Vzz holds 0.74 electrons, and the two across it 0.69 each on average. These counts move charge from anions to cations, so they compare only between sites with like neighbours, and to about 0.03 electron. In our tests an imbalance of under 0.2 electron followed the gradient poorly.", "At Y, Mg, Ge1 and Ge2, a coarser mesh of k-points may change the gradient by up to a quarter, or by 0.04 × 10²¹ V/m² where it is small."]}, "run_times": {"this_property": ["r²SCAN single point with electric field gradients (5 atoms, 4,356 k-points): 17 s on 16 vCPUs (AMD EPYC).", "r²SCAN single point with electric field gradients (5 atoms, 2,025 k-points): 32 s on 4 vCPUs (AMD EPYC).", "r²SCAN single point (5 atoms, 972 k-points): 24 s on 4 vCPUs (AMD EPYC).", "Together these used 8.3 vCPU-minutes."]}}